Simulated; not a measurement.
{"formula": "SrIrO3", "space_group": "R-3c", "property": "plasma frequency and Fermi velocity", "method": {"name": "r²SCAN", "program": "The DFT code and BoltzTraP2 26.3.1", "known_error": "In our tests on 28 metals, its plasma frequencies missed the measured ones by 13% in the median and were mostly too high, most of all in the magnets Fe and FeSn, at 1.7 and 2.6 times the measured."}, "notes": ["BoltzTraP2 interpolated the bands from 489 irreducible k-points. The sums over the Fermi surface are at 300 K, without spin–orbit coupling. The plasma frequency is Drude's, unscreened. All electrons are taken to have one mean free path λ, which isn't calculated. Correlations that make electrons heavier are left out.", "These are the figures of the magnetic order that is given, and can change much with that order.", "The remaining notes are on the crystal's structure and ground state.", "Without a U, r²SCAN can turn an insulating oxide or halide with moments into a metal.", "The magnetic orders were compared without spin–orbit coupling, which is strong on Ir, and can change which is lowest.", "r²SCAN can give a metal moments that are too large, or that the real one lacks, and can choose the wrong order."], "caution": "The crystal's structure or ground state is in some doubt; see the notes after the results.", "values": {"plasma_frequency_eV": 2.22, "rms_fermi_velocity_1e5_m_per_s": 2.47, "resistivity_times_mean_free_path_1e-16_ohm_m2": 26.5, "lowest_plasma_frequency_eV": 2.11, "highest_plasma_frequency_eV": 2.28, "resistivity_times_mean_free_path_along_best_axis_1e-16_ohm_m2": 25.3, "resistivity_times_mean_free_path_along_worst_axis_1e-16_ohm_m2": 29.3, "spin_polarisation_of_current_percent": -99}, "structure": {"cell": {"a": 5.671, "c": 13.228}, "sites": [["Sr", "6a", 0, 0, 0.25], ["Ir", "6b", 0, 0, 0], ["O", "18e", 0.4272, 0, 0.25]], "relaxed_in": "r²SCAN", "starting_structure": "a calculated one from the Open Quantum Materials Database"}, "ground_state": {"method": "r²SCAN", "program": "dft", "energy_above_hull_meV_per_atom": 57, "magnetic_order": "ferromagnetic"}, "notes_on_the_results": {"notes": ["The plasma frequency is 2.28 eV in the ab plane and 2.11 along c, with a root mean square of 2.22.", "The resistivity times λ is 25.3 × 10⁻¹⁶ Ω m² in the ab plane and 29.3 along c, with a harmonic mean of 26.5.", "The mean plasma frequency is 0.19 eV for the majority spin and 2.22 eV for the minority spin, which add in squares. In these sums the two spins have 0.01 and 0.37 states per eV and atom, with root-mean-square velocities of 1.15 and 2.50 × 10⁵ m/s. With one relaxation time, the current's spin polarisation is 99%, in favour of the minority spin.", "The remaining notes are on the crystal's structure and ground state.", "The crystal lies 57 meV per atom above another structure of this formula, one built by analogy with a form of CaIrO₃, in space group Cmcm.", "Another structure of this formula, one from the Materials Project in space group C2/c, lies 21 meV per atom below the crystal.", "The Ir ions lie on a symmetry axis and, by a rough count from the net moment, may have their d level partly filled. Uniform strains that split it led to no clearly lower state, but no run started from a Jahn–Teller distortion that alternates from ion to ion. So r²SCAN could have missed a gap that needs such a distortion, or an order of the orbitals or charges.", "Spin–orbit coupling takes the ground state's largest spin moment from 0.47 to 0.25 μB."]}, "run_times": {"this_property": ["r²SCAN single point with band energies, 5 runs (10 atoms, 1,024 k-points, spin-polarised): from 11 s (bands at 189 k-points) to 49 s (bands at 320 k-points) on 16 vCPUs, summing to 1.8 min.", "BoltzTraP2, band interpolation and Boltzmann transport, 3 runs (10 atoms, 9 bands): from 4 s (77 irreducible k-points) to 10 s (489 irreducible k-points) on 4 vCPUs (AMD EPYC), summing to 20 s.", "Together these used 30 vCPU-minutes."]}}